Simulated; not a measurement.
{"material": "amorphous Zr₆₂Nb₃₈", "family": "amorphous metals", "design": {"base": "Zr", "second": "Nb", "second_percent": 38, "third": null, "third_percent": 0, "fourth": null, "fourth_percent": 0}, "nominal_atomic_percent": {"Nb": 38.0, "Zr": 62.0}, "method": "One cell of this glass, which learned potentials quenched from the melt and DFT then relaxed. One cell's values scatter about the glass's. So fast a quench leaves more disorder than a real glass has, and the composition may really crystallise or unmix. VASP then calculated the cells in r²SCAN at one k-point, without spin. A cell counts as relaxed if no force is over 0.15 eV/Å. For the moduli, our DFT code relaxed the atoms of this cell further, to a tolerance of 0.01 eV/Å, in r²SCAN at one k-point, at VASP's volume and with spin treated as in VASP. No atom moved by more than 0.08 Å. Our DFT code then relaxed the atoms again under each of six strains, at ±1%. A cell gives no moduli if an atom then moves by over 0.15 Å. One k-point is coarse for a metal, so a finer mesh could move the moduli either way. The moduli are Voigt's averages, an upper bound. Neighbours are counted within the mean of their solid-angle shells, and their means are over the atoms. The mean bond length averages each kind of bond's median. The formation energy is from the elements' crystals and molecules, whose runs had their own cutoff and k-meshes, with no correction.", "check_against_measurements": {"summary": "Against measurements on amorphous metals, this method's mean error, and its root-mean-square error in a change, were: density 3% high and 9% (31 cases); Young's modulus 9% low and 17% (58 cases, and 2 with no value). Over amorphous materials of all sorts, they were 1% high and 2% for 50 bond lengths, and 1% high and 13% for 53 coordination numbers. No formation energy or thermal conductivity was compared. Magnetisations were compared almost only for alloys rich in Fe, Co and Ni. The spins start parallel, so a dilute alloy can keep a moment here and really be no ferromagnet, as Co₄₅Y₅₅ did, with 0.12 T. Moduli for which DFT relaxed the atoms under strain, as here, weren't compared with measurements. In those that were, a learned potential proposed how the atoms shift, which relaxes them less fully, and so gives stiffer values. So this record's method is probably further below measured moduli, on average, than that comparison shows.", "properties": {"density": {"bar": "missed, with an error in a change of 9%, against a bar of 5.5% and 80% for predicting no change", "least_change_taken_as_resolved": "10%"}, "Young's modulus": {"bar": "unchecked", "least_change_taken_as_resolved": "22%"}}}, "atoms_in_the_cell": {"Nb": 38, "Zr": 62}, "density_g_per_cm3": 7.134, "youngs_modulus_gpa": 50.529, "mean_coordination": 12.48, "mean_bond_length_angstrom": 3.13, "formation_energy_ev_per_atom": 0.166, "bulk_modulus_gpa": 109.282, "shear_modulus_gpa": 17.755, "failures": [], "structure_from_the_learned_potential": {"cubic_cell_side_angstrom": 12.907, "positions_angstrom": {"Nb": [[12.865, 1.858, 8.556], [8.748, 0.215, 12.826], [11.687, 6.294, 10.451], [5.1, 11.035, 10.511], [4.122, 8.251, 9.869], [4.779, 7.008, 7.374], [1.65, 0.584, 0.549], [8.584, 9.385, 6.222], [2.923, 10.981, 5.131], [7.296, 6.826, 6.693], [4.664, 6.354, 12.027], [5.464, 4.682, 1.614], [3.496, 5.491, 9.418], [2.385, 10.181, 10.279], [3.292, 8.507, 3.203], [12.492, 6.863, 5.749], [7.847, 7.58, 3.931], [4.225, 1.707, 6.052], [9.753, 6.675, 5.537], [0.789, 10.114, 12.485], [11.183, 3.757, 2.462], [10.034, 5.493, 0.097], [12.144, 12.489, 0.278], [12.335, 9.083, 9.991], [6.598, 0.166, 1.82], [0.578, 8.953, 4.233], [11.701, 7.854, 12.641], [6.42, 8.642, 11.654], [11.288, 1.616, 5.388], [12.779, 4.008, 4.61], [6.101, 0.599, 11.832], [7.333, 6.015, 12.665], [0.851, 4.574, 9.788], [10.039, 1.573, 7.803], [3.244, 5.932, 1.435], [11.902, 9.71, 1.721], [11.481, 9.323, 6.632], [8.692, 4.841, 10.773]], "Zr": [[3.828, 11.857, 0.136], [9.805, 3.878, 5.138], [7.764, 12.009, 7.683], [6.937, 10.756, 0.39], [0.461, 12.123, 10.337], [5.935, 7.79, 1.828], [1.338, 3.321, 1.85], [1.669, 7.184, 11.373], [4.293, 2.06, 0.833], [7.736, 10.627, 3.484], [10.506, 10.555, 12.057], [12.809, 11.671, 4.757], [2.232, 4.806, 6.67], [8.377, 5.087, 2.485], [6.546, 6.319, 9.642], [10.092, 7.152, 8.247], [10.643, 2.293, 0.278], [3.097, 0.552, 3.419], [2.506, 12.682, 7.714], [1.115, 10.086, 7.452], [8.097, 1.884, 10.097], [1.611, 10.999, 2.278], [11.324, 6.561, 2.788], [10.456, 9.277, 4.056], [9.702, 12.129, 5.42], [4.293, 10.358, 7.696], [9.055, 8.346, 1.215], [10.17, 11.928, 2.246], [6.959, 4.457, 5.099], [2.676, 8.004, 5.937], [12.086, 12.387, 7.506], [7.581, 1.733, 6.252], [10.924, 3.436, 10.203], [3.722, 9.01, 0.04], [5.591, 3.541, 10.88], [10.053, 10.445, 8.754], [7.528, 2.905, 0.369], [4.807, 10.858, 2.82], [1.106, 7.814, 1.432], [0.421, 2.116, 11.524], [1.253, 1.741, 5.769], [11.937, 4.453, 7.406], [8.978, 1.678, 3.086], [5.619, 9.111, 5.288], [2.755, 4.045, 11.974], [9.166, 7.975, 10.962], [1.057, 7.206, 8.415], [5.362, 4.037, 7.574], [12.571, 1.12, 2.839], [4.808, 6.232, 4.378], [8.52, 4.268, 7.953], [5.713, 12.258, 5.364], [7.912, 11.491, 10.566], [3.336, 3.552, 4.013], [5.917, 2.188, 3.511], [3.28, 0.71, 10.849], [10.714, 0.327, 10.418], [2.861, 2.657, 8.702], [5.483, 0.792, 8.672], [1.584, 6.03, 3.73], [6.939, 9.118, 8.642], [12.822, 5.04, 12.9]]}}, "structure_relaxed_by_dft": {"cubic_cell_side_angstrom": 12.883, "positions_angstrom": {"Nb": [[12.801, 1.921, 8.517], [8.617, 0.162, 0.063], [11.738, 6.392, 10.402], [5.071, 11.041, 10.498], [4.069, 8.256, 9.86], [4.677, 6.968, 7.286], [1.724, 0.308, 0.419], [8.62, 9.321, 6.242], [2.904, 11.086, 5.174], [7.288, 6.751, 6.717], [4.703, 6.337, 11.956], [5.529, 4.688, 1.541], [3.496, 5.499, 9.351], [2.342, 10.249, 10.303], [3.254, 8.393, 3.04], [12.522, 6.889, 5.871], [7.828, 7.545, 3.928], [4.238, 1.662, 6.031], [9.782, 6.636, 5.604], [0.774, 10.146, 12.528], [11.226, 3.575, 2.502], [10.033, 5.511, 0.089], [12.15, 12.539, 0.318], [12.31, 9.183, 9.947], [6.334, 0.141, 1.967], [0.508, 8.85, 4.258], [11.666, 7.852, 12.628], [6.422, 8.68, 11.573], [11.318, 1.623, 5.344], [12.752, 4.014, 4.611], [6.027, 0.603, 11.791], [7.37, 5.97, 12.544], [0.848, 4.684, 9.738], [9.931, 1.483, 7.828], [3.227, 5.867, 1.318], [11.853, 9.691, 1.821], [11.377, 9.339, 6.744], [8.737, 4.857, 10.661]], "Zr": [[3.951, 11.835, 0.368], [9.754, 3.839, 5.09], [7.654, 11.912, 7.613], [6.923, 10.722, 0.425], [0.377, 12.153, 10.354], [5.998, 7.682, 1.69], [1.399, 3.27, 1.756], [1.669, 7.222, 11.377], [4.188, 2.081, 0.794], [7.869, 10.684, 3.442], [10.428, 10.539, 12.078], [12.733, 11.608, 4.747], [2.178, 4.817, 6.604], [8.442, 5.019, 2.444], [6.528, 6.339, 9.567], [10.07, 7.072, 8.292], [10.451, 2.338, 0.234], [3.259, 0.468, 3.346], [2.464, 12.722, 7.829], [1.07, 10.088, 7.411], [8.053, 1.891, 10.118], [1.642, 10.891, 2.349], [11.246, 6.484, 2.782], [10.436, 9.213, 4.099], [9.746, 12.077, 5.494], [4.155, 10.32, 7.746], [9.085, 8.316, 1.234], [10.322, 12.034, 2.341], [6.891, 4.489, 5.051], [2.712, 8.126, 5.771], [12.077, 12.429, 7.55], [7.593, 1.688, 6.1], [10.966, 3.503, 10.221], [3.736, 8.96, 0.023], [5.58, 3.574, 10.756], [10.022, 10.563, 8.802], [7.418, 2.882, 0.331], [4.973, 10.528, 2.928], [1.063, 7.774, 1.427], [0.426, 2.117, 11.668], [1.269, 1.665, 5.768], [11.931, 4.483, 7.409], [8.9, 1.63, 3.059], [5.727, 9.069, 5.434], [2.72, 3.99, 11.882], [9.171, 7.988, 10.887], [1.262, 7.307, 8.403], [5.298, 4.043, 7.461], [12.782, 1.068, 2.85], [4.762, 6.256, 4.249], [8.427, 4.161, 7.915], [5.726, 12.227, 5.266], [7.87, 11.521, 10.568], [3.276, 3.538, 4.015], [5.884, 2.322, 3.435], [3.307, 0.608, 10.765], [10.639, 0.386, 10.56], [2.812, 2.692, 8.77], [5.498, 0.928, 8.51], [1.49, 5.977, 3.615], [6.882, 9.142, 8.646], [12.83, 5.079, 0.032]]}}, "run_times": ["tight r²SCAN relaxation in our DFT code, 5 runs (100 atoms): 40 to 72 s each on 16 vCPUs (AMD EPYC, Intel Xeon).", "r²SCAN relaxations in our DFT code at a strain of each sign, 24 runs (100 atoms): 64 to 209 s each on 16 vCPUs (AMD EPYC, Intel Xeon)."]}